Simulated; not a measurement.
{"fragment": "N2H4", "formula": "H4N2", "covered_by": "F*, 8 in the cell, or 7.8 a nm²", "face": "Ir(111)", "about": "Part of a network of reactions for the thermal atomic layer deposition of Ir on itself. The slab was cut from the crystal at rev-vdW-DF2's lattice (a = 3.859 Å), and is 11.1 Å thick, with its lowest 67% of atoms held. In rev-vdW-DF2's tests of this slab with Cl, CO and an adatom, a finer k-mesh than the energies' moved an energy of adsorption by up to 0.02 eV (1.0%), a wider cell (where the site was the same) by 0.05 eV (2.3%), and more held layers by 0.06 eV (2.9%), where the percentages are of those energies' mean size.", "method": "Plane-wave PAW DFT in our DFT code. rev-vdW-DF2 made the structures and vibrations, from starts that learned potentials proposed, and r²SCAN+rVV10, optB88-vdW and RPBE are single points on those structures. optB88-vdW is close kin to rev-vdW-DF2, so their agreement shows little. RPBE has no dispersion, so it binds large fragments too weakly, to the slab and to each other. A star marks what is adsorbed. Energies are electronic, with no zero-point energy unless they say so. PET-MAD ran with D3 dispersion. The slab is Ir96, with its lowest 64 atoms held, in a cell of 1.03 nm² by 27.5 Å, with a dipole correction. Its k-mesh is 2×2 shifted for structures and 3×3 shifted for energies, which are extrapolated from a Gaussian smearing of 0.2 eV. Each energy had a search for lower electronic states. rev-vdW-DF2's also tested for a magnet, and the other methods have spin only where it found one. In a bond or a structure the slab's atoms are marked (s) and the layer's (l), and z is from the slab's highest atom under the layer alone. Atoms count as bonded within 1.22 times the sum of their covalent radii plus 0.1 Å, and hollows of different stacking aren't told apart. Wavenumbers are with the slab held still, so by the reduced mass the stretch of a bond to one of its atoms is too low, by up to about half where that atom is much the lighter. The layer is held still too, so the stretch of a heavy atom's bond to one of its light atoms can be several times too low. The layer's copies are spectators, and whatever the equation names is added to them. Every structure has that same count, which stay whole on the slab but are arranged anew, and its energy is taken against the layer alone, as its own search arranged it, which needn't be the lowest way. What is added can squeeze the spectators into the rest of a small cell, which can cost more than on a wide face at this coverage. Only a metal atom that is added, bare or in a complex, may bond to spectators, and not if one of its ligands is their like. Any other bond to one counts as another species, and so as another step. Whether such a layer would form, or last at a process's temperature, isn't tested here.", "the_layer_alone_in_rev-vdW-DF2": {"copies_by_their_bonds": {"F to 1 Ir": 8}}, "known_errors": ["Against 9 binding energies of H, O and small molecules on Ru, Rh and Ir, derived from measurements, the mean absolute error was 0.33 eV (29% of the mean size) in rev-vdW-DF2, 0.49 (43%) in r²SCAN+rVV10, 0.33 (29%) in optB88-vdW and 0.29 (25%) in RPBE. In rev-vdW-DF2, all of them were too strong. RPBE's error is mostly that of NH₃ and two alkanes, which it binds too weakly or not at all. In rev-vdW-DF2, 7 differences between them of over 0.2 eV (0.61 on average) were 25% off, and 100% had the right sign. So rev-vdW-DF2 missed our pass mark (0.2 eV and 25%, with differences under 50% off and 85% right in sign). Trends between faces are barely tested. No measured case had a halogen, a precursor or a large ligand, or was on Mo or a compound.", "That check is of clean faces. Among spectators only two values were checked, water's binding among O on Ru and CO's barrier to burning among O on Rh (with 0.44 of a layer, against the measured 0.5), and the mean absolute error was 0.18 eV (20% of the mean size) in rev-vdW-DF2, 0.33 (37%) in r²SCAN+rVV10, 0.18 (21%) in optB88-vdW and 0.27 (30%) in RPBE. These are too few for a pass.", "A lower arrangement may exist. A fragment that is no step's reactant has seldom had such a start.", "Of 161 random states and tops on covered faces, a search twice as long from another seed found one lower by over 0.1 eV for 29 (18%), by 1.12 eV at most, and only a higher one for 25. It found one for 1 of the 2 that had none.", "In 14 random cases with no spin in the narrower cells, VASP's r²SCAN+rVV10 gave the saddles' heights over their two ends within 0.008 eV of this program's on average (1.0% of their mean size), and 0.04 eV at worst."], "search": "The learned potential PET-MAD relaxed 72 starts, and then 48 changes to the lowest. Another learned potential relaxed the lowest again. DFT relaxed 5 of the proposed structures. The given state is from one that was taken from the path of a step.", "reaction": "N2H4(g) → N2H4*", "its_energy_eV": {"covered": {"rev-vdW-DF2": -3.89, "r²SCAN+rVV10": -4.34, "optB88-vdW": -3.88, "RPBE": -2.66, "range": "1.68 eV, 45% of their mean size (0.46 eV without RPBE)", "signs": "agree"}, "clean": {"rev-vdW-DF2": -1.73, "r²SCAN+rVV10": -1.99, "optB88-vdW": -1.65, "RPBE": -0.74}}, "rise_from_the_clean_face_eV": {"rev-vdW-DF2": -2.16, "r²SCAN+rVV10": -2.34, "optB88-vdW": -2.23, "RPBE": -1.92, "range": "0.42 eV, 19% of their mean size (0.18 eV without RPBE)", "signs": "agree"}, "in_rev-vdW-DF2": {"bonded": "N to 1 Ir (×2)", "bonded_on_the_clean_face": "N to 1 Ir (×2)", "bonds_to_the_slab_Å": {"N1–Ir(s)": [2.1], "N4–Ir(s)": [2.13]}, "own_bonds_Å": {"N1–H2": 1.04, "N1–H3": 1.04, "N1–N4": 1.47, "N4–H5": 1.04, "N4–H6": 1.03}, "bader_charge_e": 0.57, "bader_charges_e": {"N1": -0.67, "H2": 0.48, "H3": 0.49, "N4": -0.67, "H5": 0.49, "H6": 0.46}, "work_function_eV": {"the_layer_alone": 7.64, "with_it": 6.42}, "wavenumbers_cm-1": "224 244 272 413 556 717 788 858 1139 1171 1187 1328 1439 1495 3170 3192 3263 3327", "to_the_nearest_spectators_Å": ["H6–F(l) 1.95", "H5–F(l) 1.96", "H3–F(l) 2.09"], "structure_Å": "N1 0.00 0.00 2.00; H2 0.57 0.74 2.46; H3 -0.94 -0.11 2.43; N4 0.72 -1.28 2.04; H5 0.11 -2.01 2.46; H6 1.61 -1.12 2.54; Ir(s) -0.24 0.48 -0.03; Ir(s) 1.13 -1.83 0.01; F(l) 2.65 0.42 1.97; F(l) -1.78 -1.95 1.95; F(l) -2.89 0.46 1.94"}, "run_times": ["a search for a fragment's layers with the learned potential PET-MAD (118 atoms): 2,085 s on 16 vCPUs (AMD EPYC).", "anneals by molecular dynamics, and relaxations with a learned potential, and not DFT (104 atoms): 139 s on one shared H100.", "relaxations with a learned potential, and not DFT, 2 runs (104 to 110 atoms): 1 s each on one shared H100.", "rev-vdW-DF2 relaxation of a slab in our DFT code, 9 runs (104 to 110 atoms): 63 to 192 s each on 16 vCPUs (AMD EPYC, Intel Xeon).", "rev-vdW-DF2 single point on a slab in our DFT code, with a search for lower electronic states, 3 runs (104 to 110 atoms): 214 to 1,803 s each on 16 vCPUs (AMD EPYC, Intel Xeon).", "a search for a fragment's poses with the learned potential PET-MAD (102 atoms): 273 s on 16 vCPUs (AMD EPYC).", "a search for a fragment's poses among spectators with the learned potential PET-MAD (110 atoms): 536 s on 16 vCPUs (Intel Xeon).", "r²SCAN+rVV10 single point on a slab in our DFT code, with a search for lower electronic states, 2 runs (104 to 110 atoms): 203 to 601 s each on 16 vCPUs (AMD EPYC, Intel Xeon).", "optB88-vdW single point on a slab in our DFT code, with a search for lower electronic states, 2 runs (104 to 110 atoms): 80 to 242 s each on 16 vCPUs (AMD EPYC, Intel Xeon).", "RPBE single point on a slab in our DFT code, with a search for lower electronic states, 2 runs (104 to 110 atoms): 52 to 120 s each on 16 vCPUs (AMD EPYC, Intel Xeon).", "rev-vdW-DF2 force constants of an adsorbate by finite differences in our DFT code (110 atoms): 654 s on 16 vCPUs (AMD EPYC)."]}